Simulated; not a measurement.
{"series": "Al(CH3CH(CH2)CH3)3F* + RuF4* → Al(CH3CH(CH2)CH3)2F* + Ru(CH3CH(CH2)CH3)F4* (CH3CH(CH2)CH3 is isobutyl, C4H9), on the clean faces of conductors", "what_changes": "the face", "about": "These values are gathered from the members' own records, and the series may have further members that aren't given here. A pair of members is compared in the methods that have both. The methods disagree on it if two put it in opposite orders, each by more than any stated margin, and it's otherwise too close to tell if one is within that margin. Signs are counted likewise. A percentage is null where the mean size is within the margin. Agreement between methods doesn't show that they're right.", "quantities": [{"quantity": "the reaction's energy, in eV", "methods_and_checks": ["Plane-wave PAW DFT. rev-vdW-DF2 made the structures and vibrations, from starts that learned potentials proposed, and r²SCAN+rVV10, optB88-vdW and RPBE are single points on those structures. optB88-vdW is close kin to rev-vdW-DF2, so their agreement shows little, and RPBE has no dispersion, so it binds large fragments too weakly. A star marks what is adsorbed. Each fragment is alone in its cell on a clean face, where a film that grows is crowded and rough. Energies are electronic, with no zero-point energy unless they say so. Against 9 binding energies of H, O and small molecules on Ru, Rh and Ir, derived from measurements, the mean absolute error was 0.33 eV (29% of the mean size) in rev-vdW-DF2, 0.49 (43%) in r²SCAN+rVV10, 0.33 (29%) in optB88-vdW and 0.29 (25%) in RPBE. In rev-vdW-DF2, all of them were too strong. RPBE's error is mostly that of NH₃ and two alkanes, which it binds too weakly or not at all. In rev-vdW-DF2, 7 differences between them of over 0.2 eV (0.61 on average) were 25% off, and 100% had the right sign. So rev-vdW-DF2 missed our pass mark (0.2 eV and 25%, with differences under 50% off and 85% right in sign). Trends between faces are barely tested. No measured case had a halogen, a precursor or a large ligand, or was on Mo or a compound. In all 26 whole reactions that were checked against tabulated enthalpies (of metal halides, carbonyls and RuO₄), all four methods put the way from the gaseous precursor to the film too far uphill, by a mean 1.6 to 1.9 eV a molecule (47% to 57% of the mean size). Their spread doesn't show this error, and how it's shared among the steps is unknown."], "members": [{"member": "RuAl(100)", "rev-vdW-DF2": -0.01, "r²SCAN+rVV10": -0.08, "optB88-vdW": 0.13, "RPBE": -0.09}, {"member": "RuAl(110)", "note": "RuF4* has a moment, but r²SCAN+rVV10 would make the whole slab a magnet. So that method ran without spin, and its energy includes rev-vdW-DF2's change with spin, of -0.00 eV.", "rev-vdW-DF2": -0.62, "r²SCAN+rVV10": -0.75, "optB88-vdW": -0.42, "RPBE": -0.89}], "agreement": {"margin": 0.05, "all methods but RPBE": {"on_each_member's_sign": {"agree": 1, "disagree": 1}, "on_each_pair's_order": {"agree": 1, "disagree": 0}}, "all methods": {"on_each_member's_sign": {"agree": 1, "disagree": 1}, "on_each_pair's_order": {"agree": 1, "disagree": 0}}, "r²SCAN+rVV10 against rev-vdW-DF2": {"on_each_member's_sign": {"agree": 1, "disagree": 0, "too_close_to_tell": 1}, "on_each_pair's_order": {"agree": 1, "disagree": 0}, "mean_difference": -0.1, "mean_absolute_difference_as_percent_of_the_mean_size": 31.7, "mean_absolute_difference_in_changes_between_members_as_percent_of_their_mean_size": 9.8}, "optB88-vdW against rev-vdW-DF2": {"on_each_member's_sign": {"agree": 1, "disagree": 0, "too_close_to_tell": 1}, "on_each_pair's_order": {"agree": 1, "disagree": 0}, "mean_difference": 0.17, "mean_absolute_difference_as_percent_of_the_mean_size": 54.0, "mean_absolute_difference_in_changes_between_members_as_percent_of_their_mean_size": 9.8}, "RPBE against rev-vdW-DF2": {"on_each_member's_sign": {"agree": 1, "disagree": 0, "too_close_to_tell": 1}, "on_each_pair's_order": {"agree": 1, "disagree": 0}, "mean_difference": -0.175, "mean_absolute_difference_as_percent_of_the_mean_size": 55.6, "mean_absolute_difference_in_changes_between_members_as_percent_of_their_mean_size": 31.1}}}, {"quantity": "the barrier, as the rise from the reactants to the highest of them, the top and the products, in eV", "methods_and_checks": ["Plane-wave PAW DFT. rev-vdW-DF2 made the structures and vibrations, from starts that learned potentials proposed, and r²SCAN+rVV10, optB88-vdW and RPBE are single points on those structures. optB88-vdW is close kin to rev-vdW-DF2, so their agreement shows little, and RPBE has no dispersion, so it binds large fragments too weakly. A star marks what is adsorbed. Each fragment is alone in its cell on a clean face, where a film that grows is crowded and rough. Energies are electronic, with no zero-point energy unless they say so. Against 15 barriers of small molecules on Ru, Rh, Ir and NiAl, derived from measurements (three are those of functionals that match molecular beams, one of them RPBE), the mean absolute error was 0.41 eV (46% of the mean size) in rev-vdW-DF2, 0.50 (55%) in r²SCAN+rVV10, 0.35 (39%) in optB88-vdW and 0.16 (18%) in RPBE. On average rev-vdW-DF2 put the 7 from the gas 0.56 eV (77%) too low, the 5 splittings on the surface 0.29 eV (31%) too low and the 3 recombinations 0.28 eV (22%) too high. In rev-vdW-DF2, 29 differences between them of over 0.2 eV (0.87 on average) were 58% off, and 86% had the right sign. So rev-vdW-DF2 missed our pass mark (0.2 eV and 25%, with differences under 50% off and 85% right in sign). RPBE met it. Trends between faces are barely tested. No measured case had a halogen, a precursor or a large ligand, or was on Mo or a silicide. In all 26 whole reactions that were checked against tabulated enthalpies (of metal halides, carbonyls and RuO₄), all four methods put the way from the gaseous precursor to the film too far uphill, by a mean 1.6 to 1.9 eV a molecule (47% to 57% of the mean size). Their spread doesn't show this error, and how it's shared among the steps is unknown."], "members": [{"member": "RuAl(100)", "rev-vdW-DF2": 1.09, "r²SCAN+rVV10": 1.04, "optB88-vdW": 1.08, "RPBE": 1.25}, {"member": "RuAl(110)", "note": "RuF4* has a moment, but r²SCAN+rVV10 would make the whole slab a magnet. So that method ran without spin, and its energy includes rev-vdW-DF2's change with spin, of -0.00 eV. ", "rev-vdW-DF2": 0.96, "r²SCAN+rVV10": 0.81, "optB88-vdW": 0.9, "RPBE": 0.74}], "agreement": {"margin": 0.05, "all methods but RPBE": {"on_each_member's_sign": {"agree": 2, "disagree": 0}, "on_each_pair's_order": {"agree": 1, "disagree": 0}}, "all methods": {"on_each_member's_sign": {"agree": 2, "disagree": 0}, "on_each_pair's_order": {"agree": 1, "disagree": 0}}, "r²SCAN+rVV10 against rev-vdW-DF2": {"on_each_member's_sign": {"agree": 2, "disagree": 0}, "on_each_pair's_order": {"agree": 1, "disagree": 0}, "mean_difference": -0.1, "mean_absolute_difference_as_percent_of_the_mean_size": 9.8, "mean_absolute_difference_in_changes_between_members_as_percent_of_their_mean_size": 76.9}, "optB88-vdW against rev-vdW-DF2": {"on_each_member's_sign": {"agree": 2, "disagree": 0}, "on_each_pair's_order": {"agree": 1, "disagree": 0}, "mean_difference": -0.035, "mean_absolute_difference_as_percent_of_the_mean_size": 3.4, "mean_absolute_difference_in_changes_between_members_as_percent_of_their_mean_size": 38.5}, "RPBE against rev-vdW-DF2": {"on_each_member's_sign": {"agree": 2, "disagree": 0}, "on_each_pair's_order": {"agree": 1, "disagree": 0}, "mean_difference": -0.03, "mean_absolute_difference_as_percent_of_the_mean_size": 18.5, "mean_absolute_difference_in_changes_between_members_as_percent_of_their_mean_size": 292.3}}}]}